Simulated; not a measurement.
{"formula": "Ca5Rh2Au2", "space_group": "Cmce", "property": "plasma frequency and Fermi velocity", "method": {"name": "r²SCAN", "program": "The DFT code and BoltzTraP2 26.3.1", "known_error": "In our tests on 28 metals, its plasma frequencies missed the measured ones by 13% in the median and were mostly too high, most of all in the magnets Fe and FeSn, at 1.7 and 2.6 times the measured."}, "notes": ["BoltzTraP2 interpolated the bands from 3991 irreducible k-points. The sums over the Fermi surface are at 300 K, without spin–orbit coupling. The plasma frequency is Drude's, unscreened. All electrons are taken to have one mean free path λ, which isn't calculated. Correlations that make electrons heavier are left out."], "structure": {"cell": {"a": 15.305, "b": 7.634, "c": 7.611}, "sites": [["Ca", "4a", 0, 0, 0], ["Ca", "16g", 0.1309, 0.1721, 0.3314], ["Rh", "8f", 0, 0.1211, 0.6197], ["Au", "8d", 0.2066, 0, 0]], "relaxed_in": "r²SCAN", "starting_structure": "a calculated one from the Alexandria database"}, "values": {"plasma_frequency_eV": 2.17, "rms_fermi_velocity_1e5_m_per_s": 3.12, "resistivity_times_mean_free_path_1e-16_ohm_m2": 35.8, "lowest_plasma_frequency_eV": 2.04, "highest_plasma_frequency_eV": 2.37, "resistivity_times_mean_free_path_along_best_axis_1e-16_ohm_m2": 34.9, "resistivity_times_mean_free_path_along_worst_axis_1e-16_ohm_m2": 36.6}, "ground_state": {"method": "r²SCAN", "program": "dft", "energy_above_hull_meV_per_atom": 52, "magnetic_order": "none"}, "notes_on_the_results": {"notes": ["The plasma frequency is 2.37 eV along a, 2.09 along b and 2.04 along c, with a root mean square of 2.17. On their own k-mesh, these sums have 0.46 states per eV and atom at the Fermi level.", "The resistivity times λ is 34.9 × 10⁻¹⁶ Ω m² along a, 35.8 along c and 36.6 along b, with a harmonic mean of 35.8."]}, "run_times": {"this_property": ["r²SCAN single point with band energies, 16 runs (18 atoms, 96 k-points): from 10 s (bands at 40 k-points) to 2.6 min (bands at 798 k-points) on 16 vCPUs, summing to 18 min.", "BoltzTraP2, band interpolation and Boltzmann transport, 5 runs (18 atoms): from 2 s (8 bands, 40 irreducible k-points) to 14 s (9 bands, 1,467 irreducible k-points) on 4 vCPUs (Intel Xeon), summing to 23 s.", "BoltzTraP2, band interpolation and Boltzmann transport (18 atoms, 9 bands, 3,991 irreducible k-points): 50 s on 32 vCPUs (Intel Xeon).", "Together these used 5.3 vCPU-hours."]}}